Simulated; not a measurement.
{"formula": "InZr4N3", "space_group": "P6_3/mmc", "property": "electric field gradients and quadrupole couplings", "method": {"name": "r²SCAN", "program": "dft", "known_error": "In our tests on 74 crystals, 83 quadrupole couplings of various elements lay typically 10% from the measured ones, and within 25% four times in five, though small ones can be far off."}, "notes": ["The gradients are for atoms at rest. Vzz is the tensor's principal value of largest size. A coupling is the size of eQVzz/h, for the isotope's tabulated quadrupole moment Q (Stone, IAEA, INDC(NDS)-0833, 2021). A site's number counts its element's sites in the structure's order.", "Spin–orbit coupling is left out, which can move the gradients at and beside In. In our tests it moved some heavy elements' by next to nothing, and Bi's in Bi₂Se₃ by over half."], "caution": "Some of these results are doubtful; see the notes after them.", "structure": {"cell": {"a": 3.259, "c": 25.593}, "sites": [["In", "2c", "1/3", "2/3", 0.25], ["Zr", "4e", 0, 0, 0.1527], ["Zr", "4f", "1/3", "2/3", 0.0533], ["N", "2a", 0, 0, 0], ["N", "4f", "1/3", "2/3", 0.6028]], "relaxed_in": "r²SCAN", "starting_structure": "a calculated one from the Open Quantum Materials Database"}, "values": {"sites": {"In": {"Vzz_1e21_V_per_m2": -24.0, "asymmetry": 0.0, "Vzz_axis": "along c", "isotope": "115In", "quadrupole_coupling_size_MHz": 448, "highest_NQR_line_MHz": 74.6}, "Zr1": {"Vzz_1e21_V_per_m2": 3.27, "asymmetry": 0.0, "isotope": "91Zr", "quadrupole_coupling_size_MHz": 13.9, "highest_NQR_line_MHz": 4.17}, "Zr2": {"Vzz_1e21_V_per_m2": -0.04}, "N1": {"Vzz_1e21_V_per_m2": -0.49, "asymmetry": 0.0, "isotope": "14N", "quadrupole_coupling_size_MHz": 0.244, "highest_NQR_line_MHz": 0.183}, "N2": {"Vzz_1e21_V_per_m2": 0.04}}}, "ground_state": {"method": "r²SCAN", "program": "dft", "energy_above_hull_meV_per_atom": 0, "magnetic_order": "none"}, "notes_on_the_results": {"notes": ["By Löwdin's projections, In's p orbital along the axis of Vzz holds 1.04 electrons, and the two across it 0.63 each on average. These counts move charge from anions to cations, so they compare only between sites with like neighbours, and to about 0.03 electron. In our tests such counts followed large changes of a gradient, but not always those of about 10%.", "At Zr1, Zr2, N1 and N2, a coarser mesh of k-points may change the gradient by up to a quarter, or by 0.04 × 10²¹ V/m² where it is small.", "At Zr2 the asymmetry comes out as 0.00, and 91Zr's coupling and highest NQR line as 0.155 and 0.046 MHz. Only Vzz is given as a value, and it shows only that the gradient is near zero, since in a metal so small a one may be mostly the k-mesh's noise.", "At N2 the asymmetry comes out as 0.00, and 14N's coupling and highest NQR line as 0.018 and 0.013 MHz. Only Vzz is given as a value, and it shows only that the gradient is near zero, since in a metal so small a one may be mostly the k-mesh's noise."]}, "run_times": {"this_property": ["r²SCAN single point with electric field gradients (16 atoms, 1,089 k-points): 8 s on 16 vCPUs (AMD EPYC).", "r²SCAN single point with electric field gradients (16 atoms, 450 k-points): 20 s on 4 vCPUs (AMD EPYC).", "r²SCAN single point (16 atoms, 450 k-points): 28 s on 4 vCPUs (AMD EPYC).", "Together these used 5.3 vCPU-minutes."]}}